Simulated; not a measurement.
{"formula": "CsAgSnF6", "space_group": "P312", "property": "spin–orbit splittings at the band edges", "method": {"name": "r²SCAN with spin–orbit coupling", "program": "dft", "known_error": "In our tests on 11 semiconductors with no atom heavier than tellurium, r²SCAN's split-off energies were typically 5% under the measured ones (in Carrier and Wei, arXiv:cond-mat/0403409), while its gaps are usually too narrow, and its spin splittings have had only one test against measurement (Sakano et al., arXiv:1205.3005)."}, "notes": ["The bands, and so the gap, were made self-consistent with spin–orbit coupling, with no atom moved.", "Coordinates of k are in the reciprocal axes of the conventional cell.", "The remaining notes are on the crystal's structure and ground state.", "r²SCAN puts Cu's and Ag's filled d levels too high, so such a compound's gap is typically 1 to 2 eV too narrow, and can close.", "With spin–orbit coupling a gap in r²SCAN is usually too narrow, so it needn't be nearer the real one than the gap without."], "values": {"r²SCAN_gap_without_the_coupling_eV": 3.16, "r²SCAN_gap_with_the_coupling_eV": 3.05, "valence_top_at": "near k = (0, 0, 0.33)", "conduction_bottom_at": "Γ", "valence_spin_splitting_meV": 5, "valence_spin_splitting_coefficient_α_eV_Å": "under 0.05", "conduction_spin_splitting_meV": 0, "conduction_spin_splitting_coefficient_α_eV_Å": "under 0.05"}, "structure": {"cell": {"a": 6.066, "c": 6.115}, "sites": [["Cs", "1a", 0, 0, 0], ["Ag", "1d", "1/3", "2/3", 0.5], ["Sn", "1f", "2/3", "1/3", 0.5], ["F", "6l", 0.4059, 0.0588, 0.6846]], "relaxed_in": "r²SCAN", "starting_structure": "a calculated one from the Alexandria database"}, "ground_state": {"method": "r²SCAN", "program": "dft", "energy_above_hull_meV_per_atom": 22, "magnetic_order": "none"}, "notes_on_the_results": {"notes": ["Without the coupling, neither edge is a threefold level that lies clear of the other bands, so no split-off energy is given.", "Spins at the valence edge: the band's two branches lie 4.7 meV apart. The edge lies 0.171 Å⁻¹ from A, where time reversal makes them meet, and 1.8 meV higher than the band there. Near A they have no splitting that is linear in k, or one with a coefficient under 0.05 eV Å. The fit gives about 0.016, which is too small to be resolved here.", "Spins at the conduction edge: the band's two branches lie within 1 meV of each other. Near Γ they have no splitting that is linear in k, or one with a coefficient under 0.05 eV Å."]}, "run_times": {"this_property": ["r²SCAN+SOC single point with band energies (9 atoms, 4×4×4 k-mesh, with a search for the band edges over many further k-points): 29 s on 16 vCPUs (Intel Xeon)."]}}